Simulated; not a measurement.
{"material": "Ni₃Ge on AlGaN₂(0001)", "family": "contacts to nitride semiconductors", "design": {"semiconductor": "AlGaN2", "face": "(0001)", "contact": "Ni3Ge"}, "name": "Ni₃Ge on AlGaN₂(0001)", "semiconductor": "AlGaN2", "semiconductor_face": "(0001)", "contact": "Ni3Ge", "contact_structure": "Cu₃Au type", "contact_space_group": "Pm-3m", "spin": "none, so any magnetic order is left out", "terminating_element": null, "segregated_element": null, "method": "Periodic cells of alternating semiconductor and contact, each with two interfaces and its own orientation of the contact, which takes the strain. The learned potential PET-MAD chose each cell's endings and arrangement. Our DFT code then relaxed all but the semiconductor's middle in r²SCAN (PAW, 480 eV). A barrier joins r²SCAN's Fermi level to the bulk's HSE06 band edges through the electrostatic potential in that middle, with spin–orbit coupling in the valence edge. It is the named face's, and the interface energy is the mean of that face's and the opposite one's. The interface energy is against the bulk semiconductor and the strained contact, whose strain energy is the learned potential's, at the chemical potentials given, which are in the middle of any range that is left free, and against the pure element for any added atoms. That with no reservoir has each cell at the potentials that favour it least, of those that the two crystals allow with the difference between the two mixed elements held as given. A relaxation has settled once its forces are under 0.12 eV/Å and the next step promises under 0.03 eV, or once they are under 0.35 eV/Å and two steps have gained under 0.03 eV.", "check_against_measurements": {"summary": "This method failed its comparison with measurements on such contacts. Against published electron barriers of 13 contacts on GaN and AlN, it was 1.16 eV off (root mean square), though studies of n-type and p-type layers differ by more than that among themselves. Within one study, the difference between two contacts was 1.00 eV off, which is worse than the 0.42 eV of predicting none. AlGaN₂, BN, most compounds and interface energies are unchecked. That comparison came before the search was made to favour stoichiometric faces, and a rerun of most of its cases was still worse than predicting none. The calculated gaps of GaN and AlN are 3.15 and 5.61 eV, against a measured 3.43 (Liu et al., MRS Proceedings) and 6.02 (Physical Review B 82, 075208, 2010). So these values are this method's, and aren't known to be a real contact's.", "properties": {}}, "notes": ["across this face the ordered alloy is a stack of pure planes, and each face is tried with only three of its four endings, so which parent compound's layer the contact meets, and a surplus of up to a plane, needn't be a preference", "on this polar face the barrier is rough, as the potential's slope in the semiconductor's middle is followed in a straight line to the face", "every interface is clean and at 0 K; the search lets the outer 3 to 4 Å of each crystal mix, which for a reactive metal can take up most or all of the contact, as that may be only 11 Å thick", "the search is short and can miss the lowest arrangement, and the barriers have no image lowering or band bending", "the k-mesh is shifted to leave out the zone's centre, so states at a band's very edge aren't sampled; a negative barrier means that the Fermi level lies in the band, and its size is rough", "VASP supplied the band edges' small steps from the k-mesh to the true extrema, and the spin–orbit shift", "the two mixed elements' chemical potentials differ as the energies of formation of AlN and GaN do, or as nearly as the contact allows", "in choosing the cells, any more or less N than a stoichiometric face has was priced at whichever end of the semiconductor's range of chemical potentials favours it least", "AlGaN₂ is an ordered crystal, which stands for the alloy with equal parts", "the search could add or remove outer atoms, so the element that meets the contact needn't be the one that usually ends this face"], "electron_barrier_eV": 1.96, "hole_barrier_eV": 2.22, "hse06_band_gap_eV": 4.18, "interface_energy_J_per_m2": 1.78, "interface_energy_with_no_reservoir_J_per_m2": 1.92, "values_are": "means over the cells", "cells_without_a_result": 0, "barrier_standard_error_eV": 0.19, "barrier_standard_error_is": "from the 0.27 eV by which such a contact's cells usually scatter", "chemical_potentials_against_the_elements_eV": {"Al": -2.6, "Ga": -0.65, "N": -0.65, "Ni": -0.16, "Ge": -0.49}, "cells": [{"contact_face": "(111)", "contact_strains_percent": [-3.8, -3.8], "area_angstrom2": 60.0, "formula": "Al28Ga35Ge22N63Ni58", "electron_barrier_eV": 1.96, "hole_barrier_eV": 2.22, "interface_energy_J_per_m2": 1.77, "rough_electron_barrier_at_the_opposite_face_eV": 1.52, "k_mesh": [4, 4, 1], "largest_force_eV_per_angstrom": 0.119, "relaxation_settled": true, "thickest_mixed_layer_angstrom": 0.0, "contact_atoms": 80, "contact_atoms_over_3.6_angstrom_from_the_semiconductors": 60, "structure_from_the_learned_potential": {"lattice_angstrom": [[-1.573, 8.172, 0.0], [-6.291, -5.448, 0.0], [1.515, 0.756, 37.933]], "species": ["Ge", "Ni", "Ni", "Ge", "Ge", "Ni", "Ni", "Ni", "Ni", "Ni", "Ni", "Ni", "Ge", "Ni", "Ni", "Ge", "Ni", "Ge", "Ge", "Ni", "N", "N", "N", "N", "N", "N", "N", "Ga", "Ga", "Ga", "Ga", "Ga", "Ga", "Ga", "N", "N", "N", "N", "N", "N", "N", "Al", "Al", "Al", "Al", "Al", "Al", "Al", "N", "N", "N", "N", "N", "N", "N", "Ga", "Ga", "Ga", "Ga", "Ga", "Ga", "Ga", "N", "N", "N", "N", "N", "N", "N", "Al", "Al", "Al", "Al", "Al", "Al", "Al", "N", "N", "N", "N", "N", "N", "N", "Ga", "Ga", "Ga", "Ga", "Ga", "Ga", "Ga", "N", "N", "N", "N", "N", "N", "N", "Al", "Al", "Al", "Al", "Al", "Al", "Al", "N", "N", "N", "N", "N", "N", "N", "Ga", "Ga", "Ga", "Ga", "Ga", "Ga", "Ga", "N", "N", "N", "N", "N", "N", "N", "Al", "Al", "Al", "Al", "Al", "Al", "Al", "N", "N", "N", "N", "N", "N", "N", "Ga", "Ga", "Ga", "Ga", "Ga", "Ga", "Ga", "Ni", "Ni", "Ni", "Ni", "Ni", "Ni", "Ni", "Ni", "Ni", "Ge", "Ge", "Ge", "Ge", "Ni", "Ni", "Ni", "Ni", "Ni", "Ni", "Ge", "Ni", "Ni", "Ni", "Ge", "Ge", "Ge", "Ge", "Ni", "Ni", "Ni", "Ni", "Ni", "Ni", "Ni", "Ni", "Ni", "Ge", "Ge", "Ge", "Ni", "Ni", "Ni", "Ni", "Ni", "Ni", "Ni", "Ni", "Ni", "Ge", "Ge", "Ge", "Ni", "Ni", "Ni", "Ni", "Ni", "Ni", "Ni", "Ni", "Ni"], "cartesian_positions_angstrom": [[-5.172, 3.815, -14.575], [-5.224, -2.523, -14.663], [-4.424, -0.2, -14.635], [-6.786, -0.67, -14.525], [-2.006, 0.167, -14.479], [-1.247, 2.478, -14.482], [-5.986, 1.6, -14.489], [-3.593, 1.995, -14.469], [-5.992, -4.77, -14.432], [-2.789, 4.263, -14.329], [-2.873, -2.04, -14.29], [-2.027, 6.569, -13.871], [-4.748, -1.412, -12.697], [-4.352, -3.551, -12.487], [-3.371, 0.448, -12.45], [-2.238, 2.58, -12.43], [-6.112, 0.384, -12.402], [-3.44, 5.303, -12.376], [-7.197, 2.535, -12.333], [-4.674, 2.544, -12.326], [-1.615, 2.736, -10.595], [-3.134, 0.031, -10.544], [-4.699, -2.748, -10.564], [-3.169, 5.445, -10.527], [-7.826, 2.71, -10.524], [-6.285, 0.014, -10.502], [-4.714, 2.719, -10.412], [-6.288, -3.609, -9.94], [-1.584, -0.872, -9.914], [-1.544, 4.552, -9.9], [-4.699, -0.902, -9.871], [-3.161, 1.795, -9.795], [-4.753, 4.52, -9.806], [-6.256, 1.785, -9.766], [-6.302, -3.626, -7.955], [-1.569, -0.91, -7.942], [-1.576, 4.536, -7.934], [-4.716, -0.914, -7.904], [-3.14, 1.813, -7.86], [-4.717, 4.544, -7.869], [-6.292, 1.816, -7.842], [-0.01, 0.01, -7.326], [-4.729, -2.725, -7.321], [-3.142, -0.012, -7.314], [-3.139, 5.453, -7.324], [-1.568, 2.727, -7.319], [-6.291, -0.011, -7.31], [-4.713, 2.726, -7.282], [-4.724, -2.725, -5.434], [-6.294, -0.005, -5.427], [-3.145, -0.006, -5.429], [-4.717, 2.725, -5.407], [-0.008, 0.007, -5.438], [-1.569, 2.727, -5.434], [-3.142, 5.452, -5.437], [-6.292, -3.631, -4.752], [-1.575, 4.54, -4.752], [-4.72, -0.91, -4.754], [-6.297, 1.816, -4.758], [-1.572, -0.907, -4.753], [-3.141, 1.813, -4.755], [-4.718, 4.546, -4.756], [-6.291, -3.632, -2.798], [-1.573, 4.54, -2.798], [-4.718, -0.908, -2.798], [-6.291, 1.816, -2.798], [-1.573, -0.908, -2.798], [-3.145, 1.816, -2.798], [-4.718, 4.54, -2.798], [-4.718, -2.724, -2.226], [-6.291, 0.0, -2.226], [-3.145, 0.0, -2.226], [-4.718, 2.724, -2.226], [0.0, 0.0, -2.226], [-1.573, 2.724, -2.226], [-3.145, 5.448, -2.226], [-4.718, -2.724, -0.334], [-6.291, 0.0, -0.334], [-3.145, 0.0, -0.334], [-4.718, 2.724, -0.334], [0.0, 0.0, -0.334], [-1.573, 2.724, -0.334], [-3.145, 5.448, -0.334], [-6.291, -3.632, 0.334], [-1.573, 4.54, 0.334], [-4.718, -0.908, 0.334], [-6.291, 1.816, 0.334], [-1.573, -0.908, 0.334], [-3.145, 1.816, 0.334], [-4.718, 4.54, 0.334], [-6.291, -3.632, 2.3], [-1.573, 4.54, 2.3], [-4.718, -0.908, 2.3], [-6.291, 1.816, 2.3], [-1.573, -0.908, 2.3], [-3.145, 1.816, 2.3], [-4.718, 4.54, 2.3], [-4.718, -2.724, 2.872], [-6.291, 0.0, 2.872], [-3.145, 0.0, 2.872], [-4.718, 2.724, 2.872], [0.0, 0.0, 2.872], [-1.573, 2.724, 2.872], [-3.145, 5.448, 2.872], [-4.72, -2.723, 4.767], [-6.291, -0.002, 4.771], [-3.146, 0.004, 4.768], [-4.717, 2.723, 4.768], [0.001, 0.002, 4.771], [-1.577, 2.724, 4.768], [-3.149, 5.45, 4.771], [-6.293, -3.626, 5.427], [-1.575, 4.538, 5.425], [-4.714, -0.908, 5.429], [-6.288, 1.816, 5.425], [-1.575, -0.903, 5.425], [-3.147, 1.817, 5.436], [-4.723, 4.537, 5.427], [-6.293, -3.624, 7.393], [-4.71, -0.91, 7.396], [-4.724, 4.534, 7.393], [-3.146, 1.816, 7.406], [-6.285, 1.815, 7.396], [-1.576, 4.536, 7.396], [-1.574, -0.901, 7.396], [-3.156, 5.449, 7.932], [-6.286, -0.008, 7.937], [-6.285, -5.439, 7.936], [-4.718, -2.724, 7.972], [-1.576, 2.72, 7.978], [-4.714, 2.724, 7.981], [-3.147, 0.006, 7.982], [-3.171, 5.458, 9.832], [-6.289, -0.022, 9.84], [-6.273, -5.433, 9.838], [-4.721, -2.725, 9.874], [-1.576, 2.731, 9.886], [-4.724, 2.72, 9.889], [-3.139, 0.002, 9.893], [-1.605, 4.571, 10.478], [-1.533, -0.901, 10.484], [-6.304, 1.778, 10.493], [-4.722, 4.541, 10.586], [-6.295, -3.63, 10.59], [-4.717, -0.91, 10.59], [-3.146, 1.822, 10.663], [-2.593, 5.476, 12.805], [-1.833, 7.78, 12.804], [-6.506, 0.524, 12.825], [-3.394, 3.229, 12.894], [-1.809, 1.423, 12.904], [-4.162, 0.953, 12.913], [-4.957, 5.018, 12.967], [-5.766, -3.568, 12.968], [-4.933, -1.296, 12.978], [-5.752, 2.785, 13.008], [-1.008, 3.686, 13.008], [-2.602, -0.871, 13.01], [-1.549, 6.406, 14.949], [-2.34, 4.143, 15.041], [-3.897, 5.955, 15.044], [-1.539, 0.049, 15.041], [-7.056, 3.217, 15.048], [-6.276, -0.851, 15.048], [-5.485, 1.406, 15.05], [-3.121, 1.867, 15.012], [-0.77, 2.318, 15.081], [-4.69, 3.677, 15.079], [-3.905, -0.397, 15.084], [-4.694, -2.675, 15.09], [-3.641, 4.593, 17.155], [-0.501, 0.953, 17.161], [-5.224, 0.053, 17.154], [-2.852, 6.86, 17.146], [-1.287, 5.051, 17.144], [-6.796, 1.864, 17.151], [-6.008, -2.217, 17.155], [-6.01, 4.133, 17.156], [-3.64, -1.766, 17.151], [-4.433, 2.319, 17.149], [-2.852, 0.51, 17.143], [-2.077, 2.78, 17.152], [-5.748, 2.772, 19.245], [-2.591, -0.857, 19.224], [-1.028, 3.683, 19.247], [-4.955, 5.044, 19.24], [-3.382, 3.234, 19.245], [-2.588, 5.498, 19.256], [-1.812, 1.406, 19.248], [-1.805, 7.763, 19.274], [-5.748, -3.589, 19.254], [-6.534, 0.507, 19.265], [-4.966, -1.311, 19.23], [-4.178, 0.964, 19.223], [-1.548, 6.407, 21.442], [-4.713, -2.684, 21.286], [-3.135, 1.888, 21.295], [-7.056, 3.209, 21.412], [-5.503, 1.417, 21.373], [-4.709, 3.69, 21.338], [-3.914, -0.389, 21.266], [-3.887, 5.961, 21.316], [-1.533, 0.034, 21.36], [-2.327, 4.143, 21.379], [-0.769, 2.307, 21.352], [-6.274, -0.851, 21.356]]}, "structure_relaxed_in_r2scan": {"lattice_angstrom": [[-1.573, 8.172, 0.0], [-6.291, -5.448, 0.0], [1.508, 0.737, 37.923]], "species": ["Ge", "Ni", "Ni", "Ge", "Ge", "Ni", "Ni", "Ni", "Ni", "Ni", "Ni", "Ni", "Ge", "Ni", "Ni", "Ge", "Ni", "Ge", "Ge", "Ni", "N", "N", "N", "N", "N", "N", "N", "Ga", "Ga", "Ga", "Ga", "Ga", "Ga", "Ga", "N", "N", "N", "N", "N", "N", "N", "Al", "Al", "Al", "Al", "Al", "Al", "Al", "N", "N", "N", "N", "N", "N", "N", "Ga", "Ga", "Ga", "Ga", "Ga", "Ga", "Ga", "N", "N", "N", "N", "N", "N", "N", "Al", "Al", "Al", "Al", "Al", "Al", "Al", "N", "N", "N", "N", "N", "N", "N", "Ga", "Ga", "Ga", "Ga", "Ga", "Ga", "Ga", "N", "N", "N", "N", "N", "N", "N", "Al", "Al", "Al", "Al", "Al", "Al", "Al", "N", "N", "N", "N", "N", "N", "N", "Ga", "Ga", "Ga", "Ga", "Ga", "Ga", "Ga", "N", "N", "N", "N", "N", "N", "N", "Al", "Al", "Al", "Al", "Al", "Al", "Al", "N", "N", "N", "N", "N", "N", "N", "Ga", "Ga", "Ga", "Ga", "Ga", "Ga", "Ga", "Ni", "Ni", "Ni", "Ni", "Ni", "Ni", "Ni", "Ni", "Ni", "Ge", "Ge", "Ge", "Ge", "Ni", "Ni", "Ni", "Ni", "Ni", "Ni", "Ge", "Ni", "Ni", "Ni", "Ge", "Ge", "Ge", "Ge", "Ni", "Ni", "Ni", "Ni", "Ni", "Ni", "Ni", "Ni", "Ni", "Ge", "Ge", "Ge", "Ni", "Ni", "Ni", "Ni", "Ni", "Ni", "Ni", "Ni", "Ni", "Ge", "Ge", "Ge", "Ni", "Ni", "Ni", "Ni", "Ni", "Ni", "Ni", "Ni", "Ni"], "cartesian_positions_angstrom": [[-5.174, 3.826, -14.569], [-5.201, -2.513, -14.637], [-4.443, -0.193, -14.576], [-6.778, -0.666, -14.522], [-2.007, 0.184, -14.469], [-1.235, 2.5, -14.463], [-5.983, 1.632, -14.448], [-3.576, 2.003, -14.457], [-6.002, -4.768, -14.408], [-2.777, 4.27, -14.343], [-2.859, -2.034, -14.31], [-2.024, 6.572, -13.909], [-4.693, -1.45, -12.658], [-4.358, -3.588, -12.476], [-3.353, 0.449, -12.433], [-2.23, 2.561, -12.417], [-6.032, 0.356, -12.398], [-3.445, 5.288, -12.402], [-7.199, 2.517, -12.334], [-4.695, 2.521, -12.328], [-1.619, 2.733, -10.572], [-3.139, 0.029, -10.507], [-4.708, -2.733, -10.536], [-3.171, 5.445, -10.547], [-7.825, 2.707, -10.52], [-6.284, 0.018, -10.48], [-4.717, 2.724, -10.402], [-6.295, -3.611, -9.94], [-1.584, -0.876, -9.919], [-1.548, 4.554, -9.906], [-4.707, -0.897, -9.854], [-3.164, 1.801, -9.792], [-4.752, 4.528, -9.817], [-6.26, 1.792, -9.767], [-6.303, -3.628, -7.946], [-1.569, -0.912, -7.936], [-1.58, 4.539, -7.929], [-4.718, -0.912, -7.888], [-3.142, 1.814, -7.85], [-4.716, 4.546, -7.869], [-6.293, 1.818, -7.836], [-0.012, 0.009, -7.324], [-4.729, -2.726, -7.323], [-3.141, -0.012, -7.314], [-3.14, 5.454, -7.322], [-1.569, 2.728, -7.32], [-6.296, -0.009, -7.31], [-4.714, 2.728, -7.285], [-4.724, -2.728, -5.43], [-6.294, -0.004, -5.422], [-3.144, -0.006, -5.424], [-4.717, 2.726, -5.405], [-0.007, 0.006, -5.432], [-1.569, 2.728, -5.429], [-3.142, 5.451, -5.431], [-6.293, -3.631, -4.754], [-1.574, 4.539, -4.753], [-4.72, -0.911, -4.758], [-6.297, 1.816, -4.76], [-1.572, -0.908, -4.754], [-3.141, 1.813, -4.758], [-4.718, 4.545, -4.757], [-6.291, -3.632, -2.798], [-1.573, 4.54, -2.798], [-4.718, -0.908, -2.798], [-6.291, 1.816, -2.798], [-1.573, -0.908, -2.798], [-3.145, 1.816, -2.798], [-4.718, 4.54, -2.798], [-4.718, -2.724, -2.226], [-6.291, 0.0, -2.226], [-3.145, 0.0, -2.226], [-4.718, 2.724, -2.226], [0.0, 0.0, -2.226], [-1.573, 2.724, -2.226], [-3.145, 5.448, -2.226], [-4.718, -2.724, -0.334], [-6.291, 0.0, -0.334], [-3.145, 0.0, -0.334], [-4.718, 2.724, -0.334], [0.0, 0.0, -0.334], [-1.573, 2.724, -0.334], [-3.145, 5.448, -0.334], [-6.291, -3.632, 0.334], [-1.573, 4.54, 0.334], [-4.718, -0.908, 0.334], [-6.291, 1.816, 0.334], [-1.573, -0.908, 0.334], [-3.145, 1.816, 0.334], [-4.718, 4.54, 0.334], [-6.291, -3.632, 2.3], [-1.573, 4.54, 2.3], [-4.718, -0.908, 2.3], [-6.291, 1.816, 2.3], [-1.573, -0.908, 2.3], [-3.145, 1.816, 2.3], [-4.718, 4.54, 2.3], [-4.718, -2.724, 2.872], [-6.291, 0.0, 2.872], [-3.145, 0.0, 2.872], [-4.718, 2.724, 2.872], [0.0, 0.0, 2.872], [-1.573, 2.724, 2.872], [-3.145, 5.448, 2.872], [-4.718, -2.723, 4.764], [-6.291, -0.001, 4.768], [-3.144, 0.005, 4.764], [-4.716, 2.721, 4.764], [0.0, 0.001, 4.768], [-1.578, 2.724, 4.764], [-3.147, 5.449, 4.768], [-6.295, -3.626, 5.424], [-1.574, 4.537, 5.426], [-4.712, -0.906, 5.426], [-6.287, 1.818, 5.426], [-1.576, -0.904, 5.426], [-3.146, 1.817, 5.44], [-4.721, 4.534, 5.425], [-6.299, -3.623, 7.384], [-4.708, -0.905, 7.386], [-4.723, 4.532, 7.385], [-3.147, 1.818, 7.408], [-6.286, 1.818, 7.392], [-1.575, 4.537, 7.392], [-1.577, -0.902, 7.392], [-3.156, 5.447, 7.934], [-6.284, -0.005, 7.938], [-6.289, -5.437, 7.936], [-4.72, -2.723, 7.956], [-1.578, 2.722, 7.99], [-4.715, 2.724, 7.994], [-3.147, 0.007, 7.993], [-3.17, 5.452, 9.826], [-6.28, -0.019, 9.83], [-6.278, -5.427, 9.826], [-4.722, -2.724, 9.837], [-1.581, 2.737, 9.897], [-4.726, 2.716, 9.903], [-3.133, 0.004, 9.903], [-1.595, 4.582, 10.495], [-1.527, -0.91, 10.496], [-6.318, 1.781, 10.507], [-4.733, 4.55, 10.578], [-6.286, -3.623, 10.581], [-4.715, -0.923, 10.578], [-3.146, 1.823, 10.708], [-2.583, 5.465, 12.773], [-1.848, 7.771, 12.767], [-6.508, 0.536, 12.785], [-3.397, 3.212, 12.927], [-1.822, 1.428, 12.928], [-4.153, 0.957, 12.942], [-4.953, 5.016, 12.943], [-5.772, -3.573, 12.946], [-4.937, -1.294, 12.952], [-5.755, 2.785, 13.035], [-1.012, 3.683, 13.03], [-2.604, -0.872, 13.031], [-1.557, 6.409, 14.912], [-2.352, 4.15, 15.046], [-3.899, 5.951, 15.03], [-1.54, 0.054, 15.047], [-7.07, 3.218, 15.033], [-6.28, -0.841, 15.031], [-5.494, 1.4, 15.058], [-3.128, 1.87, 15.04], [-0.773, 2.318, 15.092], [-4.698, 3.685, 15.089], [-3.918, -0.4, 15.086], [-4.703, -2.674, 15.08], [-3.648, 4.594, 17.17], [-0.51, 0.958, 17.176], [-5.226, 0.056, 17.169], [-2.852, 6.86, 17.137], [-1.291, 5.057, 17.131], [-6.806, 1.867, 17.143], [-6.011, -2.21, 17.142], [-6.02, 4.134, 17.149], [-3.641, -1.768, 17.139], [-4.437, 2.318, 17.16], [-2.856, 0.513, 17.153], [-2.085, 2.784, 17.165], [-5.753, 2.774, 19.237], [-2.598, -0.857, 19.214], [-1.032, 3.684, 19.239], [-4.96, 5.046, 19.24], [-3.386, 3.235, 19.267], [-2.588, 5.497, 19.25], [-1.819, 1.405, 19.269], [-1.815, 7.762, 19.288], [-5.753, -3.59, 19.25], [-6.538, 0.513, 19.268], [-4.971, -1.312, 19.231], [-4.182, 0.965, 19.248], [-1.552, 6.41, 21.445], [-4.719, -2.681, 21.292], [-3.14, 1.887, 21.32], [-7.062, 3.21, 21.412], [-5.507, 1.422, 21.393], [-4.719, 3.693, 21.345], [-3.916, -0.396, 21.282], [-3.888, 5.959, 21.309], [-1.549, 0.038, 21.391], [-2.327, 4.141, 21.386], [-0.768, 2.31, 21.354], [-6.28, -0.847, 21.35]]}}, {"contact_face": "(111)", "contact_strains_percent": [-3.8, -3.8], "area_angstrom2": 60.0, "formula": "Al28Ga35Ge21N63Ni58", "electron_barrier_eV": 1.96, "hole_barrier_eV": 2.22, "interface_energy_J_per_m2": 1.79, "rough_electron_barrier_at_the_opposite_face_eV": 1.98, "k_mesh": [4, 4, 1], "largest_force_eV_per_angstrom": 0.119, "relaxation_settled": true, "thickest_mixed_layer_angstrom": 0.0, "contact_atoms": 79, "contact_atoms_over_3.6_angstrom_from_the_semiconductors": 60, "structure_from_the_learned_potential": {"lattice_angstrom": [[-1.573, 8.172, 0.0], [-6.291, -5.448, 0.0], [1.07, 5.471, 37.797]], "species": ["Ge", "Ni", "Ge", "Ni", "Ni", "Ge", "Ni", "Ni", "Ni", "Ni", "Ni", "Ni", "Ge", "Ge", "Ni", "Ge", "Ni", "Ni", "Ni", "N", "N", "N", "N", "N", "N", "N", "Ga", "Ga", "Ga", "Ga", "Ga", "Ga", "Ga", "N", "N", "N", "N", "N", "N", "N", "Al", "Al", "Al", "Al", "Al", "Al", "Al", "N", "N", "N", "N", "N", "N", "N", "Ga", "Ga", "Ga", "Ga", "Ga", "Ga", "Ga", "N", "N", "N", "N", "N", "N", "N", "Al", "Al", "Al", "Al", "Al", "Al", "Al", "N", "N", "N", "N", "N", "N", "N", "Ga", "Ga", "Ga", "Ga", "Ga", "Ga", "Ga", "N", "N", "N", "N", "N", "N", "N", "Al", "Al", "Al", "Al", "Al", "Al", "Al", "N", "N", "N", "N", "N", "N", "N", "Ga", "Ga", "Ga", "Ga", "Ga", "Ga", "Ga", "N", "N", "N", "N", "N", "N", "N", "Al", "Al", "Al", "Al", "Al", "Al", "Al", "N", "N", "N", "N", "N", "N", "N", "Ga", "Ga", "Ga", "Ga", "Ga", "Ga", "Ga", "Ni", "Ni", "Ni", "Ni", "Ni", "Ni", "Ge", "Ge", "Ge", "Ni", "Ni", "Ni", "Ni", "Ni", "Ni", "Ni", "Ni", "Ni", "Ge", "Ge", "Ge", "Ni", "Ni", "Ni", "Ge", "Ge", "Ge", "Ni", "Ni", "Ni", "Ni", "Ni", "Ni", "Ni", "Ni", "Ni", "Ge", "Ge", "Ge", "Ni", "Ni", "Ni", "Ni", "Ni", "Ni", "Ni", "Ni", "Ni", "Ge", "Ge", "Ge", "Ni", "Ni", "Ni", "Ni", "Ni", "Ni", "Ni", "Ni", "Ni"], "cartesian_positions_angstrom": [[-2.698, 4.506, -14.391], [-1.926, 6.732, -14.41], [-5.815, -4.543, -14.339], [-5.055, 4.062, -14.404], [-1.837, 0.461, -14.389], [-4.275, 0.007, -14.297], [-6.6, -0.482, -14.38], [-3.482, 2.252, -14.375], [-1.115, 2.727, -14.373], [-2.732, -1.789, -14.337], [-5.057, -2.297, -14.342], [-5.854, 1.798, -14.038], [-3.926, -2.832, -12.394], [-2.095, 2.134, -12.383], [-0.285, -0.226, -12.365], [-6.89, 0.5, -12.352], [-2.836, -0.131, -12.336], [-3.121, 5.72, -12.332], [-4.497, 3.017, -12.294], [-4.663, -2.728, -10.598], [-6.336, 0.029, -10.583], [-1.602, 2.676, -10.581], [-0.003, -0.003, -10.496], [-3.144, -0.002, -10.47], [-3.14, 5.452, -10.44], [-4.704, 2.737, -10.437], [-6.269, -3.641, -9.946], [-4.728, -0.893, -9.946], [-1.598, 4.505, -9.887], [-6.29, 1.863, -9.836], [-1.569, -0.903, -9.818], [-3.183, 1.783, -9.784], [-4.68, 4.53, -9.776], [-4.734, -0.909, -7.957], [-6.283, -3.621, -7.957], [-1.567, 4.522, -7.925], [-6.289, 1.812, -7.886], [-1.571, -0.907, -7.862], [-3.142, 1.814, -7.853], [-4.721, 4.545, -7.848], [0.0, 0.01, -7.324], [-6.292, -0.007, -7.33], [-3.154, -0.014, -7.315], [-4.729, -2.713, -7.326], [-1.559, 2.717, -7.318], [-3.134, 5.449, -7.305], [-4.721, 2.722, -7.289], [-4.724, -2.718, -5.437], [-6.293, -0.002, -5.44], [-3.154, -0.006, -5.428], [-4.721, 2.724, -5.411], [0.001, 0.008, -5.434], [-1.568, 2.722, -5.432], [-3.139, 5.445, -5.422], [-6.288, -3.63, -4.752], [-1.57, 4.537, -4.754], [-4.724, -0.907, -4.753], [-6.296, 1.814, -4.756], [-1.572, -0.906, -4.76], [-3.144, 1.813, -4.757], [-4.72, 4.545, -4.757], [-6.291, -3.632, -2.798], [-1.573, 4.54, -2.798], [-4.718, -0.908, -2.798], [-6.291, 1.816, -2.798], [-1.573, -0.908, -2.798], [-3.145, 1.816, -2.798], [-4.718, 4.54, -2.798], [-4.718, -2.724, -2.226], [-6.291, 0.0, -2.226], [-3.145, 0.0, -2.226], [-4.718, 2.724, -2.226], [0.0, 0.0, -2.226], [-1.573, 2.724, -2.226], [-3.145, 5.448, -2.226], [-4.718, -2.724, -0.334], [-6.291, 0.0, -0.334], [-3.145, 0.0, -0.334], [-4.718, 2.724, -0.334], [0.0, 0.0, -0.334], [-1.573, 2.724, -0.334], [-3.145, 5.448, -0.334], [-6.291, -3.632, 0.334], [-1.573, 4.54, 0.334], [-4.718, -0.908, 0.334], [-6.291, 1.816, 0.334], [-1.573, -0.908, 0.334], [-3.145, 1.816, 0.334], [-4.718, 4.54, 0.334], [-6.291, -3.632, 2.3], [-1.573, 4.54, 2.3], [-4.718, -0.908, 2.3], [-6.291, 1.816, 2.3], [-1.573, -0.908, 2.3], [-3.145, 1.816, 2.3], [-4.718, 4.54, 2.3], [-4.718, -2.724, 2.872], [-6.291, 0.0, 2.872], [-3.145, 0.0, 2.872], [-4.718, 2.724, 2.872], [0.0, 0.0, 2.872], [-1.573, 2.724, 2.872], [-3.145, 5.448, 2.872], [-4.72, -2.726, 4.768], [-6.296, 0.002, 4.771], [-3.146, -0.002, 4.772], [-4.717, 2.727, 4.771], [-0.003, 0.003, 4.768], [-1.571, 2.725, 4.768], [-3.147, 5.449, 4.766], [-6.292, -3.631, 5.435], [-1.58, 4.539, 5.43], [-4.722, -0.911, 5.422], [-6.294, 1.821, 5.423], [-1.569, -0.911, 5.43], [-3.142, 1.817, 5.423], [-4.718, 4.547, 5.432], [-1.582, 4.538, 7.398], [-6.292, -3.632, 7.404], [-4.716, 4.55, 7.4], [-1.565, -0.915, 7.398], [-3.14, 1.815, 7.391], [-4.723, -0.912, 7.39], [-6.292, 1.823, 7.392], [-3.141, -0.008, 7.929], [-6.301, 0.002, 7.931], [-4.713, 2.733, 7.934], [-1.569, 2.727, 7.974], [-4.72, -2.728, 7.974], [-0.004, 0.004, 7.976], [-3.145, 5.448, 7.997], [-3.149, -0.025, 9.825], [-6.314, 0.016, 9.828], [-4.697, 2.734, 9.834], [-1.577, 2.725, 9.881], [-4.721, -2.72, 9.883], [-0.0, 0.0, 9.885], [-3.147, 5.447, 9.913], [-4.751, -0.878, 10.469], [-3.152, 1.774, 10.473], [-6.255, 1.83, 10.481], [-1.584, -0.893, 10.607], [-4.732, 4.527, 10.612], [-1.555, 4.54, 10.613], [-6.295, -3.629, 10.634], [-3.439, 0.508, 12.801], [-5.784, 0.01, 12.795], [-5.045, 2.291, 12.807], [-6.592, -2.249, 12.869], [-1.079, 0.935, 12.871], [-5.022, -4.053, 12.881], [-2.672, 2.77, 13.0], [-4.207, -1.79, 13.001], [-7.388, 1.821, 13.0], [-1.878, 5.004, 12.986], [-1.854, -1.335, 12.989], [-4.24, 4.579, 12.993], [-4.483, -0.421, 15.006], [-3.718, 1.846, 15.01], [-6.064, 1.373, 15.006], [-1.346, 2.299, 15.037], [-6.07, -4.97, 15.039], [-5.277, -2.702, 15.041], [-6.84, -0.886, 15.025], [-2.136, 0.037, 15.032], [-5.286, 3.65, 15.032], [-2.917, -2.238, 15.092], [-2.129, 6.376, 15.093], [-2.925, 4.111, 15.092], [-4.752, 0.932, 17.136], [-6.326, -3.607, 17.141], [-3.18, 5.473, 17.174], [-2.398, 1.387, 17.132], [-3.184, -0.878, 17.152], [-0.822, -0.426, 17.155], [-3.968, -3.154, 17.154], [-6.325, 2.745, 17.122], [-3.969, 3.199, 17.147], [-7.104, 0.478, 17.15], [-1.605, 3.656, 17.15], [-5.537, -1.335, 17.128], [-7.374, 1.835, 19.232], [-2.657, 2.75, 19.234], [-4.226, -1.791, 19.244], [-5.016, 2.291, 19.226], [-5.793, 0.016, 19.244], [-3.445, 0.474, 19.243], [-6.586, -2.247, 19.229], [-1.09, 0.936, 19.237], [-5.018, -4.069, 19.223], [-1.87, -1.337, 19.256], [-4.231, 4.566, 19.256], [-1.867, 5.017, 19.249], [-2.132, 0.022, 21.343], [-5.272, 3.657, 21.315], [-6.846, -0.883, 21.338], [-6.065, -4.973, 21.307], [-2.127, 6.375, 21.352], [-6.05, 1.385, 21.318], [-2.924, 4.124, 21.354], [-3.7, 1.845, 21.314], [-1.341, 2.308, 21.332], [-4.474, -0.424, 21.393], [-5.269, -2.706, 21.304], [-2.908, -2.222, 21.379]]}, "structure_relaxed_in_r2scan": {"lattice_angstrom": [[-1.573, 8.172, 0.0], [-6.291, -5.448, 0.0], [1.071, 5.486, 37.815]], "species": ["Ge", "Ni", "Ge", "Ni", "Ni", "Ge", "Ni", "Ni", "Ni", "Ni", "Ni", "Ni", "Ge", "Ge", "Ni", "Ge", "Ni", "Ni", "Ni", "N", "N", "N", "N", "N", "N", "N", "Ga", "Ga", "Ga", "Ga", "Ga", "Ga", "Ga", "N", "N", "N", "N", "N", "N", "N", "Al", "Al", "Al", "Al", "Al", "Al", "Al", "N", "N", "N", "N", "N", "N", "N", "Ga", "Ga", "Ga", "Ga", "Ga", "Ga", "Ga", "N", "N", "N", "N", "N", "N", "N", "Al", "Al", "Al", "Al", "Al", "Al", "Al", "N", "N", "N", "N", "N", "N", "N", "Ga", "Ga", "Ga", "Ga", "Ga", "Ga", "Ga", "N", "N", "N", "N", "N", "N", "N", "Al", "Al", "Al", "Al", "Al", "Al", "Al", "N", "N", "N", "N", "N", "N", "N", "Ga", "Ga", "Ga", "Ga", "Ga", "Ga", "Ga", "N", "N", "N", "N", "N", "N", "N", "Al", "Al", "Al", "Al", "Al", "Al", "Al", "N", "N", "N", "N", "N", "N", "N", "Ga", "Ga", "Ga", "Ga", "Ga", "Ga", "Ga", "Ni", "Ni", "Ni", "Ni", "Ni", "Ni", "Ge", "Ge", "Ge", "Ni", "Ni", "Ni", "Ni", "Ni", "Ni", "Ni", "Ni", "Ni", "Ge", "Ge", "Ge", "Ni", "Ni", "Ni", "Ge", "Ge", "Ge", "Ni", "Ni", "Ni", "Ni", "Ni", "Ni", "Ni", "Ni", "Ni", "Ge", "Ge", "Ge", "Ni", "Ni", "Ni", "Ni", "Ni", "Ni", "Ni", "Ni", "Ni", "Ge", "Ge", "Ge", "Ni", "Ni", "Ni", "Ni", "Ni", "Ni", "Ni", "Ni", "Ni"], "cartesian_positions_angstrom": [[-2.715, 4.488, -14.366], [-1.924, 6.723, -14.411], [-5.828, -4.553, -14.337], [-5.081, 4.055, -14.433], [-1.856, 0.453, -14.394], [-4.281, -0.006, -14.285], [-6.612, -0.481, -14.373], [-3.481, 2.236, -14.402], [-1.132, 2.708, -14.379], [-2.739, -1.816, -14.349], [-5.055, -2.309, -14.337], [-5.852, 1.791, -14.039], [-3.926, -2.814, -12.37], [-2.082, 2.104, -12.362], [-0.325, -0.188, -12.372], [-6.928, 0.493, -12.34], [-2.867, -0.177, -12.338], [-3.093, 5.742, -12.329], [-4.449, 3.078, -12.324], [-4.661, -2.724, -10.57], [-6.337, 0.04, -10.568], [-1.598, 2.672, -10.555], [0.002, 0.006, -10.489], [-3.148, -0.001, -10.457], [-3.132, 5.454, -10.427], [-4.691, 2.748, -10.446], [-6.267, -3.638, -9.937], [-4.731, -0.889, -9.94], [-1.592, 4.507, -9.881], [-6.277, 1.876, -9.849], [-1.564, -0.897, -9.827], [-3.185, 1.789, -9.784], [-4.676, 4.532, -9.776], [-4.733, -0.906, -7.944], [-6.28, -3.621, -7.941], [-1.566, 4.524, -7.913], [-6.286, 1.818, -7.887], [-1.569, -0.904, -7.86], [-3.142, 1.816, -7.847], [-4.718, 4.549, -7.842], [0.003, 0.011, -7.324], [-6.291, -0.001, -7.33], [-3.152, -0.011, -7.316], [-4.726, -2.711, -7.324], [-1.558, 2.718, -7.316], [-3.132, 5.452, -7.306], [-4.719, 2.725, -7.29], [-4.721, -2.717, -5.43], [-6.291, 0.0, -5.434], [-3.152, -0.006, -5.423], [-4.719, 2.725, -5.407], [0.003, 0.009, -5.428], [-1.566, 2.722, -5.425], [-3.136, 5.446, -5.417], [-6.287, -3.63, -4.756], [-1.568, 4.537, -4.757], [-4.723, -0.906, -4.756], [-6.294, 1.816, -4.759], [-1.57, -0.905, -4.764], [-3.143, 1.813, -4.76], [-4.718, 4.546, -4.761], [-6.291, -3.632, -2.798], [-1.573, 4.54, -2.798], [-4.718, -0.908, -2.798], [-6.291, 1.816, -2.798], [-1.573, -0.908, -2.798], [-3.145, 1.816, -2.798], [-4.718, 4.54, -2.798], [-4.718, -2.724, -2.226], [-6.291, 0.0, -2.226], [-3.145, 0.0, -2.226], [-4.718, 2.724, -2.226], [0.0, 0.0, -2.226], [-1.573, 2.724, -2.226], [-3.145, 5.448, -2.226], [-4.718, -2.724, -0.334], [-6.291, 0.0, -0.334], [-3.145, 0.0, -0.334], [-4.718, 2.724, -0.334], [0.0, 0.0, -0.334], [-1.573, 2.724, -0.334], [-3.145, 5.448, -0.334], [-6.291, -3.632, 0.334], [-1.573, 4.54, 0.334], [-4.718, -0.908, 0.334], [-6.291, 1.816, 0.334], [-1.573, -0.908, 0.334], [-3.145, 1.816, 0.334], [-4.718, 4.54, 0.334], [-6.291, -3.632, 2.3], [-1.573, 4.54, 2.3], [-4.718, -0.908, 2.3], [-6.291, 1.816, 2.3], [-1.573, -0.908, 2.3], [-3.145, 1.816, 2.3], [-4.718, 4.54, 2.3], [-4.718, -2.724, 2.872], [-6.291, 0.0, 2.872], [-3.145, 0.0, 2.872], [-4.718, 2.724, 2.872], [0.0, 0.0, 2.872], [-1.573, 2.724, 2.872], [-3.145, 5.448, 2.872], [-4.72, -2.728, 4.766], [-6.296, 0.001, 4.769], [-3.144, -0.003, 4.769], [-4.718, 2.728, 4.769], [-0.004, 0.003, 4.766], [-1.57, 2.725, 4.766], [-3.147, 5.448, 4.763], [-6.292, -3.632, 5.433], [-1.582, 4.539, 5.43], [-4.722, -0.913, 5.417], [-6.295, 1.822, 5.419], [-1.569, -0.914, 5.43], [-3.142, 1.817, 5.418], [-4.717, 4.547, 5.431], [-1.587, 4.539, 7.396], [-6.294, -3.632, 7.401], [-4.717, 4.551, 7.397], [-1.568, -0.917, 7.396], [-3.139, 1.815, 7.382], [-4.728, -0.915, 7.38], [-6.297, 1.827, 7.382], [-3.147, -0.009, 7.922], [-6.304, 0.005, 7.923], [-4.713, 2.731, 7.928], [-1.57, 2.728, 7.977], [-4.722, -2.73, 7.976], [-0.008, 0.004, 7.979], [-3.148, 5.448, 8.014], [-3.156, -0.026, 9.806], [-6.315, 0.02, 9.808], [-4.695, 2.73, 9.816], [-1.577, 2.723, 9.884], [-4.725, -2.72, 9.883], [-0.002, 0.001, 9.888], [-3.15, 5.447, 9.935], [-4.756, -0.876, 10.462], [-3.155, 1.77, 10.472], [-6.253, 1.829, 10.475], [-1.601, -0.881, 10.627], [-4.739, 4.509, 10.632], [-1.54, 4.545, 10.633], [-6.296, -3.628, 10.639], [-3.435, 0.505, 12.761], [-5.797, 0.002, 12.747], [-5.05, 2.3, 12.774], [-6.614, -2.242, 12.831], [-1.082, 0.911, 12.836], [-5.009, -4.042, 12.836], [-2.679, 2.761, 13.024], [-4.217, -1.783, 13.02], [-7.384, 1.82, 13.022], [-1.88, 5.002, 13.003], [-1.859, -1.332, 13.006], [-4.248, 4.577, 13.009], [-4.482, -0.414, 15.002], [-3.724, 1.839, 15.01], [-6.052, 1.365, 14.995], [-1.341, 2.29, 15.016], [-6.064, -4.966, 15.021], [-5.281, -2.703, 15.026], [-6.837, -0.888, 15.015], [-2.137, 0.037, 15.025], [-5.288, 3.646, 15.025], [-2.91, -2.239, 15.098], [-2.131, 6.369, 15.1], [-2.93, 4.115, 15.095], [-4.752, 0.932, 17.166], [-6.327, -3.608, 17.155], [-3.18, 5.473, 17.195], [-2.4, 1.39, 17.117], [-3.182, -0.875, 17.148], [-0.824, -0.421, 17.144], [-3.97, -3.157, 17.147], [-6.327, 2.743, 17.1], [-3.972, 3.202, 17.143], [-7.099, 0.476, 17.141], [-1.6, 3.655, 17.128], [-5.532, -1.334, 17.11], [-7.38, 1.833, 19.231], [-2.662, 2.754, 19.233], [-4.23, -1.792, 19.249], [-5.026, 2.295, 19.22], [-5.799, 0.011, 19.246], [-3.445, 0.471, 19.248], [-6.589, -2.245, 19.216], [-1.101, 0.936, 19.234], [-5.02, -4.075, 19.216], [-1.876, -1.336, 19.259], [-4.24, 4.564, 19.272], [-1.867, 5.012, 19.244], [-2.132, 0.026, 21.382], [-5.277, 3.661, 21.369], [-6.85, -0.882, 21.377], [-6.066, -4.965, 21.298], [-2.124, 6.377, 21.336], [-6.053, 1.39, 21.311], [-2.926, 4.13, 21.354], [-3.706, 1.854, 21.296], [-1.342, 2.316, 21.323], [-4.477, -0.417, 21.399], [-5.269, -2.702, 21.289], [-2.91, -2.212, 21.395]]}}], "notes_on_the_results": {"notes": ["the search could add or remove atoms at the chemical potentials given, as if from a reservoir, and the interface energy includes what that gained; had the two crystals been their only source, with pure elements left over or the alloy's proportions shifted, the same cells would give 1.92 J/m², or less if those elements reacted in turn"]}, "run_times": ["structure search with the learned potential PET-MAD, 2 runs (205 to 206 atoms): 950 to 978 s each on 16 vCPUs (AMD EPYC).", "r²SCAN relaxation in our DFT code, 2 runs (205 to 206 atoms): 232 s each on 16 vCPUs (AMD EPYC).", "r²SCAN single point in our DFT code (206 atoms): 2,494 s on 16 vCPUs (Intel Xeon).", "r²SCAN single point in our DFT code (205 atoms): 292 s on 16 vCPUs (AMD EPYC)."]}